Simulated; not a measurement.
{"title": "Selective deposition: Ru(EtCp)₂ [bis(ethylcyclopentadienyl)ruthenium] on a layer of the inhibitor aniline on amorphous TiO₂ with 4.1 OH per nm²", "layer": {"each_molecule_binds_by": "aniline + OH* → C₆H₆N* + H₂O", "molecules_in_the_full_cell": 4, "molecules_per_nm2": 2.7, "note": "The layer is taken as given here, whether or not it would form and last at a process's temperature."}, "notation": "A star marks what is bound to the surface, and an inhibitor's group is written as its formula in square brackets.", "series": [{"series": "Selective deposition: Ru(EtCp)₂ [bis(ethylcyclopentadienyl)ruthenium] on a layer of aniline on each surface", "what_changes": "the surface"}, {"series": "Selective deposition: each precursor on a layer of aniline on amorphous TiO₂ with 4.1 OH per nm²", "what_changes": "the precursor"}, {"series": "Selective deposition: Ru(EtCp)₂ [bis(ethylcyclopentadienyl)ruthenium] on a layer of each inhibitor on amorphous TiO₂ with 4.1 OH per nm²", "what_changes": "the inhibitor"}], "method": {"slab": "The slab is a free film of fixed area, which a learned potential quenched from the melt and r²SCAN+rVV10 relaxed. Its lower part is held, and its back is bare. r²SCAN+rVV10 chose the places of three split water molecules on top, and found none of the potential's annealed forms lower. Learned potentials proposed the layer's packing. For this record DFT relaxed all but the 47 held atoms of the slab's 161 (Ti₃₆C₂₄H₂₆N₄O₇₁), in a periodic cell of 13.00 by 13.00 Å at 120° (1.46 nm²) that is 30 Å high. Those atoms and that height are the full layer's.", "dft": "Plane-wave PAW DFT, with a cutoff of 540 eV (around which the plane waves fade out), the Γ point alone, Gaussian smearing of 0.01 eV and a dipole correction. Each gas is one molecule in a box, at the same cutoff. Structures were converged on r²SCAN+rVV10's own forces, to 0.05 eV/Å, or at worst 0.1, unless a doubt says otherwise, by our optimiser, in which a learned potential only chooses the next point. Each energy is then a single point with a search for lower electronic states, magnetic ones included. The values in HSE06-D3(BJ), optB88-vdW and rev-vdW-DF2 are such single points on r²SCAN+rVV10's structures, and not those methods' own minima or saddles. The values on a finer k-mesh are single points on the same structures.", "search": "The structures were proposed by the potential PET-MAD (PET-MAD-S 1.6, learned from r²SCAN without spin), with D3(BJ) added. For binding, the whole precursor was dropped on the layer from up to 30 starts, and the lowest were briefly annealed with the layer. A reaction's own start counts as bound too, unless the potential's way in to it has a hump that would hinder it. A lower start behind such a hump is noted, or listed as a reaction if it binds by over 1.8 eV. Each search's energies count from the lowest, in DFT, of a few forms of the layer alone, among them any lower one that it had itself made. These reactions were searched, unless a note says otherwise: the sort that is fastest on the clean face and up to two others, at the roomiest places that the layer leaves, and the likeliest of a few sorts of attack on the inhibitor. For each, the precursor was lowered into the layer from up to 30 starts, held with its bonds half made, and annealed. The lowest structures were climbed to saddles, or scanned along those bonds. Where the top was low, the precursor was also drawn back out by stages, to look for a higher point on its way in. DFT then converged the best path's top and its products, but didn't follow the path between them. A saddle has a negative curvature in DFT along the reacting bonds, and may have soft unstable motions besides. Where none was reached, the top is a structure that springs held, without the springs' energy, which can lie above or below the true saddle. Where the way in has a top too, the values are for the one whose free energy at 500 K is estimated to be higher, and each rate takes whichever is higher by its own method and temperature. A second learned potential also annealed some of the best structures, and its structure is used where DFT found that clearly lower. Where that had lowered a saddle much, its products were also relaxed from there, and are given if they're clearly lower. A lower pose or path, or another reaction altogether, may exist.", "states": "All of these are r²SCAN+rVV10's, unless a key names another method. An atom's number is its place in the cell, and a bonded neighbour is any atom within about 1.3 times the sum of the covalent radii, which at a saddle can be a mere contact. Energies count from the surface before the step, with any arriving gas far away. A slab's gap and edges are those of the whole thin slab at its k-points, surface states and underside included, so they aren't the material's own. The dipole is the whole cell's, and is positive where its positive end is on top. The room above a site is the mean distance to the inhibitors' nearest heavy atom from points 1.5, 3 and 4.5 Å above it, each counted up to 6 Å. Positions are those of the precursor and the atoms that hold it, with the vacuum along +z.", "rates": "Rates are by transition-state theory, from each named method's energies on r²SCAN+rVV10's structures, with a value for each temperature. The spread is the range of the methods' logarithms. rev-vdW-DF2 and optB88-vdW are close kin, so their agreement shows little. Gases are ideal, with their translation, rigid rotation, symmetry number and spin. Calculated vibrations are r²SCAN+rVV10's harmonic ones, of the whole molecule and of the surface's light atoms that it engages. A small imaginary one counts as real, and any under 50 cm⁻¹ is raised to that. Estimated vibrations come from a rule of ours, which turns a gas's rigid motions into soft vibrations and is fitted to calculated ones, so their prefactors are only typical ones. On 919 calculated states, most of them outside that fit, it misses the free energy's thermal part by 12% on average (about 13-fold in a rate at 280 °C), and by far more with bulky ligands, so it's shifted to match a like calculated state where there is one. For a bulky precursor that is bonded or reacting on an insulator's layer, that shift instead comes from fits of ours to how tightly its structure is held, made on about 4,000 calculated states. With each face left out in turn, they miss those states' thermal part by 5% on average (about threefold in a rate at 250 °C). They're less sure in the most crowded states, and at a top that is no saddle. Every site is taken to cover 0.2 nm², to match the calculated one, to ignore its neighbours and to trap each molecule that strikes it while it's empty. Desorption follows from that by detailed balance. “At once” marks a constant over kT/h, about 10¹³ s⁻¹, where this theory fails and no spread is given. A reaction's rate is how fast an unreacted site is converted for good, if that were its only reaction. A product can fall back until its by-product leaves, or until a further step uses it up, which is assumed to take a second. Only the time that a site spends unreacted is counted, so a rate can exceed that step's. The rate includes the wait for a molecule, so it can't exceed the collisions, and methods that all reach that limit may still differ on the barrier. Tunnelling, other conformers and a weakly bound molecule's free gliding are left out, so the spread isn't the whole error. These are single steps on an ideal face, and not rates of growth."}, "known_errors": ["This method's transition states missed our check against measurements: r²SCAN+rVV10 put 18 of 19, mostly of small molecules on silicon and metals, lower against the gas than experiments do, and was off by 0.38 eV on average (76% of their mean size, or 3.7 decades in a rate at 250 °C), and rev-vdW-DF2 by 0.30 eV (59%). A second check judged r²SCAN+rVV10's mean errors by pass marks that we fixed beforehand. Its measurements are mostly of small molecules, and its desorptions mostly of weakly bound ones, near 200 K. The 55 free-energy barriers to desorption from metals were 22% off, mostly too high, which passes, but is no better than guessing one value for all (rev-vdW-DF2 was 30% off, mostly too low, and misses). Without Au and Ag r²SCAN+rVV10's error is 32%, which would miss. The 31 on bare oxides and graphite were 18% off, which passes (rev-vdW-DF2 was 29% off, and misses). The 20 prefactors of desorption were 1.5 decades off, mostly too high, which only just passes, but is no better than guessing one value for all. The 16 free-energy barriers to a first reaction on metals were 26% off, mostly too low, which misses (rev-vdW-DF2 was 26% off, mostly too low, and misses). The 14 free-energy barriers to a layer's decomposition on metals were 51% off, mostly too high, which misses, and is no better than guessing one value for all (rev-vdW-DF2 was 50% off, and misses). The worst was four times too high, in a perfect layer that left its fragments no free site, and 3 more layers gave no value. The 10 chances that a precursor reacts at a collision were 4.2 decades off, too high in 8, which misses, and is no better than guessing one value for all (rev-vdW-DF2 was 4.0 decades off, too high in 8, and misses). About half of those references are our estimates from the dose that saturates a face, whereas the calculation is for its best site. The 12 chances that H₂ or CH₄ reacts at a collision with a metal were 1.6 decades off, too high in 12, which passes (rev-vdW-DF2 was 1.0 decades off, too high in 10, and passes). The 43 full layers' densities were 27% off, which misses. On metals the outcome was right for 42 of 43 molecules that react on heating, and 18 of 27 that leave whole, which misses. Another 5 of its slowest cases hadn't ended. No rate was checked for a precursor of Mo, Ru or Hf, on a native oxide, or for any precursor on a layer.", "The layer is one packing in a small periodic cell, on an ideal slab, and a missing molecule repeats in every cell. A real layer has a range of gaps, and boundaries and dirt, and can spread aside to make room. A co-reactant can also change it, as by hydrolysing a silane's remaining ligands. So these numbers don't say whether a real film grows. No barrier in a layer has been checked against a measurement.", "Forty cases on layers were searched again, from another seed and with twice the effort. In r²SCAN+rVV10, 76 bound states moved by 0.06 eV on average (5% of the binding), and three were lower by 0.2 to 0.9 eV. 126 reactions' tops moved by 0.15 eV (13% of their mean distance from the gas's level): 12 were lower by 0.2 to 1.3 eV, and 14 higher by 0.2 to 1.0. So the fastest rate at 250 °C moved over a hundredfold on 17 of 75 faces. Both searches share their potentials and their rules for sites, and can miss the same path.", "Outside the rates, energies are electronic ones, extrapolated to no smearing, with no zero-point, thermal or entropy terms and no spin–orbit coupling. They hold for this slab and coverage, and the slab's size wasn't varied for this case.", "These are calculated steps on ideal slabs, and no forecast of whether or where a film grows, even where the methods agree. A rule that we built on such steps called 22 of 50 published cases of selective deposition rightly (44%), where always saying “no selectivity” gets 25."], "on_the_full_layer": {"the_layer_alone": {"room_above_the_roomiest_site_Å": 3.8, "gap_eV": {"r²SCAN+rVV10": 1.16, "HSE06-D3(BJ)": 1.93}, "band_edges_from_the_vacuum_eV": {"r²SCAN+rVV10": {"highest_filled": -5.2, "lowest_empty": -4.04}, "HSE06-D3(BJ)": {"highest_filled": -5.58, "lowest_empty": -3.65}}, "dipole_e_Å": 0.73}, "binding": {"value": {"quantity": "adsorption energy of the whole precursor, which is negative where it binds", "eV": {"r²SCAN+rVV10": -1.1, "HSE06-D3(BJ)": -1.23, "optB88-vdW": -1.44, "rev-vdW-DF2": -1.02, "r²SCAN+rVV10 on a finer k-mesh": -1.1}, "agreement": "The slab's 4 methods with dispersion agree on the sign, and span 0.42 eV, or 38% of r²SCAN+rVV10's value."}, "held_by": "no bond or hydrogen bond, going by distances", "shortest_distances_Å": {"its H to the face's Ti": 3.11}, "height_of_its_Ru_above_the_undisturbed_layer's_highest_heavy_atom_Å": -0.5, "bader_charge_of_the_bound_molecule_e": -0.01}, "reactions": [{"sort": "exchange of its EtCp with the face's O–H", "equation": "O–H* + Ru(EtCp)₂ → O–Ru(EtCp)* + EtCpH", "outcome": "DFT converged a saddle, which in the learned potential leads from the whole precursor to the products. On the way in between the inhibitors, the potential found no hump that lay above both its own top of the reaction and a level 1.1 eV under the gas.", "values": [{"quantity": "energy of the saddle, from the layer and the gas apart", "eV": {"r²SCAN+rVV10": 1.49, "HSE06-D3(BJ)": 1.67, "optB88-vdW": 1.02, "rev-vdW-DF2": 1.56, "r²SCAN+rVV10 on a finer k-mesh": 1.49}, "agreement": "The slab's 4 methods with dispersion agree on the sign, and span 0.65 eV, or 44% of r²SCAN+rVV10's value."}, {"quantity": "barrier, from the bound precursor to the saddle", "eV": {"r²SCAN+rVV10": 2.59, "HSE06-D3(BJ)": 2.9, "optB88-vdW": 2.46, "rev-vdW-DF2": 2.58, "r²SCAN+rVV10 on a finer k-mesh": 2.59}, "agreement": "The slab's 4 methods with dispersion span 0.44 eV, or 17% of r²SCAN+rVV10's value."}, {"quantity": "that top less the same reaction's on the clean face, each from its own reactants apart, in its own cell and at its own best site, which needn't be the same one", "eV": {"r²SCAN+rVV10": 1.08, "HSE06-D3(BJ)": 1.33, "optB88-vdW": 0.99, "rev-vdW-DF2": 1.11}, "agreement": "The slab's 4 methods with dispersion agree on the sign, and span 0.34 eV, or 31% of r²SCAN+rVV10's value."}, {"quantity": "reaction energy with all the products on the surface, from the layer and the gas apart", "eV": {"r²SCAN+rVV10": 0.41, "HSE06-D3(BJ)": 0.5, "optB88-vdW": 0.0, "rev-vdW-DF2": 0.59, "r²SCAN+rVV10 on a finer k-mesh": 0.42}, "agreement": "The slab's 4 methods with dispersion span 0.59 eV, or 144% of r²SCAN+rVV10's value."}, {"quantity": "reaction energy with its last product in the gas, from the layer and the gas apart", "eV": {"r²SCAN+rVV10": 1.65, "HSE06-D3(BJ)": 1.65, "optB88-vdW": 1.38, "rev-vdW-DF2": 1.78, "r²SCAN+rVV10 on a finer k-mesh": 1.65}, "agreement": "The slab's 4 methods with dispersion agree on the sign, and span 0.40 eV, or 24% of r²SCAN+rVV10's value."}], "states": [{"state": "the reaction's top", "energy_eV": 1.49, "lengths_Å": {"H108–C163": 1.4, "Ru162–O85": 2.11, "O101–H108": 1.26, "Ru162–C163": 3.05, "Ru162–C164": 2.43, "Ru162–C167": 2.18, "Ru162–C168": 2.57, "Ru162–C169": 3.12}, "height_of_its_Ru_above_the_undisturbed_layer's_highest_heavy_atom_Å": -2.1, "bonded_neighbours_Å": {"O85": "Ti49 1.82, Ti81 1.90, Ru162 2.11", "O101": "Ti49 1.84, Ti28 2.05", "H108": "C163 1.40", "Ru162": "O85 2.11, C183 2.12, C179 2.13, C180 2.15, C184 2.16, C185 2.17, C167 2.18, C164 2.43", "C163": "H170 1.09, H108 1.40, C169 1.42, C164 1.47"}, "bader_charges_e": {"O85": -1.15, "O101": -1.15, "H108": 0.44, "Ru162": 0.78, "C163": -0.21}, "gap_eV": {"r²SCAN+rVV10": 0.94, "HSE06-D3(BJ)": 1.85}, "dipole_e_Å": 1.31}, {"state": "the products on the surface", "energy_eV": 0.41, "lengths_Å": {"H108–C163": 1.09, "Ru162–O85": 2.13, "O101–H108": 2.56, "Ru162–C163": 3.02, "Ru162–C164": 2.28, "Ru162–C167": 2.13, "Ru162–C168": 2.54, "Ru162–C169": 2.98}, "height_of_its_Ru_above_the_undisturbed_layer's_highest_heavy_atom_Å": -2.3, "bonded_neighbours_Å": {"O85": "Ti49 1.86, Ti81 1.93, Ru162 2.13", "O101": "Ti49 1.75, Ti28 1.94", "H108": "C163 1.09", "Ru162": "O85 2.13, 8 C at 2.13 to 2.54", "C163": "H108 1.09, H170 1.11, C169 1.48, C164 1.51"}, "bader_charges_e": {"O85": -1.18, "O101": -1.09, "H108": 0.04, "Ru162": 0.83, "C163": 0.02}, "gap_eV": {"r²SCAN+rVV10": 1.4, "HSE06-D3(BJ)": 2.23}, "dipole_e_Å": 1.55}, {"state": "the surface without what leaves", "energy_eV": 1.65, "lengths_Å": {"Ru162–O85": 2.06}, "height_of_its_Ru_above_the_undisturbed_layer's_highest_heavy_atom_Å": -3.1, "bonded_neighbours_Å": {"O85": "Ti49 1.86, Ti81 1.91, Ru162 2.06", "O101": "Ti49 1.76, Ti28 1.96", "Ru162": "O85 2.06, O91 2.20, C184 2.09, C183 2.10, C185 2.10, C180 2.16, C179 2.17"}, "bader_charges_e": {"O85": -1.16, "O101": -1.12, "Ru162": 0.87}, "gap_eV": {"r²SCAN+rVV10": 1.23, "HSE06-D3(BJ)": 2.03}, "dipole_e_Å": 1.4}]}, {"sort": "an attack at the inhibitor's own N–H", "equation": "[C₆H₅N]H* + Ru(EtCp)₂ → [C₆H₅N]Ru(EtCp)* + EtCpH", "outcome": "DFT converged a saddle. On the way in between the inhibitors, the potential found no hump that lay above both its own top of the reaction and a level 1.1 eV under the gas.", "doubts": ["Some of these results are doubtful; see the notes after them."], "values": [{"quantity": "energy of the saddle, from the layer and the gas apart", "eV": {"r²SCAN+rVV10": 1.39, "HSE06-D3(BJ)": 1.59, "optB88-vdW": 0.98, "rev-vdW-DF2": 1.45, "r²SCAN+rVV10 on a finer k-mesh": 1.4}, "agreement": "The slab's 4 methods with dispersion agree on the sign, and span 0.61 eV, or 44% of r²SCAN+rVV10's value."}, {"quantity": "barrier, from the bound precursor to the saddle", "eV": {"r²SCAN+rVV10": 2.49, "HSE06-D3(BJ)": 2.81, "optB88-vdW": 2.42, "rev-vdW-DF2": 2.47, "r²SCAN+rVV10 on a finer k-mesh": 2.49}, "agreement": "The slab's 4 methods with dispersion span 0.39 eV, or 16% of r²SCAN+rVV10's value."}, {"quantity": "reaction energy with all the products on the surface, from the layer and the gas apart", "eV": {"r²SCAN+rVV10": 0.33, "HSE06-D3(BJ)": 0.49, "optB88-vdW": -0.08, "rev-vdW-DF2": 0.41, "r²SCAN+rVV10 on a finer k-mesh": 0.33}, "agreement": "The slab's 4 methods with dispersion disagree on the sign, and span 0.57 eV, or 173% of r²SCAN+rVV10's value."}, {"quantity": "reaction energy with its last product in the gas, from the layer and the gas apart", "eV": {"r²SCAN+rVV10": 1.37, "HSE06-D3(BJ)": 1.47, "optB88-vdW": 1.02, "rev-vdW-DF2": 1.37, "r²SCAN+rVV10 on a finer k-mesh": 1.37}, "agreement": "The slab's 4 methods with dispersion agree on the sign, and span 0.45 eV, or 33% of r²SCAN+rVV10's value."}], "states": [{"state": "the reaction's top", "energy_eV": 1.39, "lengths_Å": {"H130–C163": 1.39, "Ru162–N123": 2.1, "N123–H130": 1.35, "Ru162–C163": 3.04, "Ru162–C164": 3.02, "Ru162–C167": 2.43, "Ru162–C168": 2.18, "Ru162–C169": 2.5}, "height_of_its_Ru_above_the_undisturbed_layer's_highest_heavy_atom_Å": -1.9, "bonded_neighbours_Å": {"N123": "H130 1.35, C124 1.41, Ti67 1.95, Ru162 2.10", "H130": "N123 1.35, C163 1.39", "Ru162": "N123 2.10, 8 C at 2.13 to 2.50", "C163": "H170 1.09, H130 1.39, C164 1.43, C169 1.48"}, "bader_charges_e": {"N123": -1.26, "H130": 0.29, "Ru162": 0.82, "C163": -0.17}, "gap_eV": {"r²SCAN+rVV10": 0.45, "HSE06-D3(BJ)": 1.3}, "dipole_e_Å": 1.13}, {"state": "the products on the surface", "energy_eV": 0.33, "lengths_Å": {"H130–C163": 1.09, "Ru162–N123": 2.13, "N123–H130": 2.43, "Ru162–C163": 2.79, "Ru162–C164": 2.3, "Ru162–C167": 2.15, "Ru162–C168": 2.14, "Ru162–C169": 2.27}, "height_of_its_Ru_above_the_undisturbed_layer's_highest_heavy_atom_Å": -1.6, "bonded_neighbours_Å": {"N123": "C124 1.39, Ti67 1.86, Ru162 2.13", "H130": "C163 1.09", "Ru162": "N123 2.13, 9 C at 2.14 to 2.30", "C163": "H130 1.09, H170 1.10, C169 1.51, C164 1.52"}, "bader_charges_e": {"N123": -1.23, "H130": -0.03, "Ru162": 0.89, "C163": 0.07}, "gap_eV": {"r²SCAN+rVV10": 0.89, "HSE06-D3(BJ)": 1.75}, "dipole_e_Å": 1.47}, {"state": "the surface without what leaves", "energy_eV": 1.37, "lengths_Å": {"Ru162–N123": 1.99}, "height_of_its_Ru_above_the_undisturbed_layer's_highest_heavy_atom_Å": -3.5, "other_changes_among_the_surface's_own_bonds": "Ti67–O91 formed", "bonded_neighbours_Å": {"N123": "C124 1.40, Ti67 1.90, Ru162 1.99", "Ru162": "N123 1.99, O91 2.09, C184 2.12, C183 2.13, C180 2.15, C179 2.16, C185 2.18"}, "bader_charges_e": {"N123": -1.29, "Ru162": 0.77}, "gap_eV": {"r²SCAN+rVV10": 0.96, "HSE06-D3(BJ)": 1.88}, "dipole_e_Å": 1.09}], "positions_Å": {"the reaction's top": "Ti67 4.94 7.33 16.21; N123 4.41 6.52 17.90; C124 3.06 6.63 18.28; H130 5.32 7.34 18.47; Ru162 5.29 4.79 18.70; C163 6.62 7.51 18.93; C164 6.35 7.14 20.28; C165 5.77 7.99 21.36; C166 5.33 9.38 20.93; C167 6.66 5.78 20.44; C168 7.34 5.30 19.27; C169 7.24 6.32 18.31; H170 6.93 8.51 18.63; H171 4.93 7.46 21.84; H172 6.52 8.09 22.16; H173 4.94 9.95 21.77; H174 4.56 9.34 20.15; H175 6.19 9.92 20.52; H176 6.56 5.24 21.38; H177 7.95 4.41 19.20; H178 7.72 6.32 17.34; C179 5.61 2.68 19.23; C180 4.51 3.22 19.97; C181 4.34 3.26 21.46; C182 5.48 2.62 22.24; C183 3.52 3.65 19.03; C184 4.01 3.41 17.71; C185 5.31 2.83 17.84; H186 6.52 2.27 19.64; H187 4.18 4.29 21.77; H188 3.40 2.73 21.70; H189 5.58 1.57 21.98; H190 5.31 2.70 23.31; H191 6.44 3.10 22.01; H192 2.58 4.12 19.29; H193 3.50 3.61 16.78; H194 5.96 2.52 17.04"}, "notes_on_the_results": {"doubts": ["Its saddle wasn't followed down to the reactants and the products."]}}], "not_searched": ["The clean face's reaction Ru(EtCp)₂ → Ru(EtCp)* + EtCp* wasn't searched here."], "rates": {"celsius": [150, 250, 350], "gas_pressure_Pa": 10, "log10_collisions_with_a_site_per_second": [4.2, 4.1, 4.1], "the_whole_molecule": {"vibrations": "estimated", "entropy_of_adsorption_J_per_mol_K_at_250_C_and_1_bar": -198, "desorption": {"log10_prefactor_per_second_at_250_C": 18.2, "arrhenius_activation_energy_eV_at_250_C": {"r²SCAN+rVV10": 0.99, "rev-vdW-DF2": 0.91, "optB88-vdW": 1.32, "HSE06-D3(BJ)": 1.12}, "log10_rate_constant_per_second": {"r²SCAN+rVV10": [6.5, 8.7, 10.3], "rev-vdW-DF2": [7.4, 9.5, 10.9], "optB88-vdW": [2.4, 5.5, 7.5], "HSE06-D3(BJ)": [4.9, 7.5, 9.2], "spread": [5.0, 4.0, 3.4]}}, "log10_share_of_sites_taken_if_it_did_not_react": {"r²SCAN+rVV10": [-2.3, -4.6, -6.2], "rev-vdW-DF2": [-3.2, -5.3, -6.8], "optB88-vdW": [0.0, -1.4, -3.4], "HSE06-D3(BJ)": [-0.8, -3.4, -5.1], "spread": [3.2, 3.9, 3.4]}}, "reactions": [{"equation": "O–H* + Ru(EtCp)₂ → O–Ru(EtCp)* + EtCpH", "vibrations": "estimated", "over_its_transition_state_from_the_bound_molecule": {"log10_prefactor_per_second_at_250_C": 12.8, "log10_rate_constant_per_second": {"r²SCAN+rVV10": [-16.5, -10.9, -7.1], "rev-vdW-DF2": [-16.5, -10.9, -7.1], "optB88-vdW": [-15.0, -9.7, -6.1], "HSE06-D3(BJ)": [-20.2, -13.9, -9.6], "spread": [5.2, 4.2, 3.5]}}, "log10_rate_per_site_per_second_if_it_were_the_only_reaction": {"r²SCAN+rVV10": [-18.8, -15.5, -13.3], "rev-vdW-DF2": [-19.7, -16.2, -13.9], "optB88-vdW": [-15.1, -11.1, -9.5], "HSE06-D3(BJ)": [-21.0, -17.3, -14.7], "spread": [5.9, 6.2, 5.2]}}, {"equation": "[C₆H₅N]H* + Ru(EtCp)₂ → [C₆H₅N]Ru(EtCp)* + EtCpH, where the inhibitor's group is in square brackets", "vibrations": "estimated", "over_its_transition_state_from_the_bound_molecule": {"log10_prefactor_per_second_at_250_C": 12.3, "arrhenius_activation_energy_eV_at_250_C": {"r²SCAN+rVV10": 2.35, "rev-vdW-DF2": 2.33, "optB88-vdW": 2.28, "HSE06-D3(BJ)": 2.68}, "log10_rate_constant_per_second": {"r²SCAN+rVV10": [-15.7, -10.4, -6.7], "rev-vdW-DF2": [-15.5, -10.2, -6.6], "optB88-vdW": [-14.8, -9.7, -6.1], "HSE06-D3(BJ)": [-19.6, -13.5, -9.3], "spread": [4.8, 3.8, 3.2]}}, "log10_reverse_rate_constant_per_second": {"r²SCAN+rVV10": [1.8, 4.0, 5.4], "rev-vdW-DF2": [2.1, 4.2, 5.6], "optB88-vdW": [1.9, 4.0, 5.4], "HSE06-D3(BJ)": [1.4, 3.6, 5.1], "spread": [0.7, 0.6, 0.5]}, "desorption_of_its_by_product": {"log10_prefactor_per_second_at_250_C": 19.0, "arrhenius_activation_energy_eV_at_250_C": {"r²SCAN+rVV10": 0.91, "rev-vdW-DF2": 0.84, "optB88-vdW": 0.98, "HSE06-D3(BJ)": 0.86}, "log10_rate_constant_per_second": {"r²SCAN+rVV10": [8.1, 10.2, 11.6], "rev-vdW-DF2": [9.0, 10.9, 12.2], "optB88-vdW": [7.3, 9.6, 11.1], "HSE06-D3(BJ)": [8.7, 10.7, 12.0], "spread": [1.7, 1.3, 1.1]}}, "log10_chance_that_a_colliding_molecule_reacts_before_it_leaves": {"r²SCAN+rVV10": [-22.2, -19.1, -17.0], "rev-vdW-DF2": [-22.9, -19.7, -17.4], "optB88-vdW": [-17.3, -15.2, -13.7], "HSE06-D3(BJ)": [-24.5, -21.0, -18.6], "spread": [7.2, 5.8, 4.9]}, "log10_rate_per_site_per_second_if_it_were_the_only_reaction": {"r²SCAN+rVV10": [-18.0, -15.0, -12.9], "rev-vdW-DF2": [-18.7, -15.5, -13.3], "optB88-vdW": [-14.9, -11.0, -9.6], "HSE06-D3(BJ)": [-20.4, -16.9, -14.5], "spread": [5.5, 5.9, 4.9]}}]}}, "on_the_layer_with_one_molecule_missing": {"the_layer_alone": {"room_above_the_roomiest_site_Å": 4.8, "gap_eV": {"r²SCAN+rVV10": 1.1, "HSE06-D3(BJ)": 1.88}, "band_edges_from_the_vacuum_eV": {"r²SCAN+rVV10": {"highest_filled": -5.3, "lowest_empty": -4.2}, "HSE06-D3(BJ)": {"highest_filled": -5.7, "lowest_empty": -3.82}}, "dipole_e_Å": 0.62}, "binding": {"value": {"quantity": "adsorption energy of the whole precursor, which is negative where it binds", "eV": {"r²SCAN+rVV10": -1.14, "HSE06-D3(BJ)": -1.28, "optB88-vdW": -1.4, "rev-vdW-DF2": -1.01, "r²SCAN+rVV10 on a finer k-mesh": -1.14}, "agreement": "The slab's 4 methods with dispersion agree on the sign, and span 0.39 eV, or 34% of r²SCAN+rVV10's value."}, "held_by": "no bond or hydrogen bond, going by distances", "shortest_distances_Å": {"its C to the face's Ti": 3.26}, "height_of_its_Ru_above_the_undisturbed_layer's_highest_heavy_atom_Å": -1.0, "bader_charge_of_the_bound_molecule_e": 0.0}, "reactions": [{"sort": "exchange of its EtCp with the face's O–H", "equation": "O–H* + Ru(EtCp)₂ → O–Ru(EtCp)* + EtCpH"}, {"sort": "an attack at the inhibitor's own N–H", "equation": "[C₆H₅N]H* + Ru(EtCp)₂ → [C₆H₅N]Ru(EtCp)* + EtCpH"}], "not_searched": ["The clean face's reaction Ru(EtCp)₂ → Ru(EtCp)* + EtCp* wasn't searched here."], "rates": {"celsius": [150, 250, 350], "gas_pressure_Pa": 10, "log10_collisions_with_a_site_per_second": [4.2, 4.1, 4.1], "the_whole_molecule": {"vibrations": "estimated", "entropy_of_adsorption_J_per_mol_K_at_250_C_and_1_bar": -198, "desorption": {"log10_prefactor_per_second_at_250_C": 18.2, "arrhenius_activation_energy_eV_at_250_C": {"r²SCAN+rVV10": 1.02, "rev-vdW-DF2": 0.89, "optB88-vdW": 1.29, "HSE06-D3(BJ)": 1.17}, "log10_rate_constant_per_second": {"r²SCAN+rVV10": [6.0, 8.4, 10.0], "rev-vdW-DF2": [7.6, 9.6, 11.0], "optB88-vdW": [2.9, 5.9, 7.8], "HSE06-D3(BJ)": [4.3, 7.0, 8.8], "spread": [4.7, 3.7, 3.2]}}, "log10_share_of_sites_taken_if_it_did_not_react": {"r²SCAN+rVV10": [-1.9, -4.3, -5.9], "rev-vdW-DF2": [-3.4, -5.5, -6.9], "optB88-vdW": [0.0, -1.7, -3.7], "HSE06-D3(BJ)": [-0.4, -2.9, -4.7], "spread": [3.4, 3.8, 3.2]}}, "reactions": [{"equation": "O–H* + Ru(EtCp)₂ → O–Ru(EtCp)* + EtCpH"}, {"equation": "[C₆H₅N]H* + Ru(EtCp)₂ → [C₆H₅N]Ru(EtCp)* + EtCpH, where the inhibitor's group is in square brackets", "vibrations": "estimated", "over_its_transition_state_from_the_bound_molecule": {"log10_prefactor_per_second_at_250_C": 12.7, "log10_rate_constant_per_second": {"r²SCAN+rVV10": [-15.0, -9.7, -6.1], "rev-vdW-DF2": [-13.6, -8.6, -5.2], "optB88-vdW": [-12.9, -8.0, -4.7], "HSE06-D3(BJ)": [-17.6, -11.8, -7.9], "spread": [4.7, 3.8, 3.2]}}, "log10_rate_per_site_per_second_if_it_were_the_only_reaction": {"r²SCAN+rVV10": [-16.8, -13.9, -11.9], "rev-vdW-DF2": [-17.0, -14.1, -12.1], "optB88-vdW": [-13.0, -9.8, -8.4], "HSE06-D3(BJ)": [-18.0, -14.7, -12.6], "spread": [5.0, 4.9, 4.2]}}]}}, "notes_on_the_results": {"doubts": ["This is one patch of 1.5 nm² of one glass, whose sites differ from each other and from other patches'. It has a hollow about 5 Å deep. In r²SCAN+rVV10 its three water molecules gain 1.35, 1.05 and 0.44 eV in turn, so the last is too weakly bound to stay even in moist air, and the second would probably desorb in a hot, dry reactor."]}, "run_times": ["annealing of the layer with the learned potential PET-MAD and D3(BJ), 2 runs (150 to 161 atoms): 501 to 730 s each on 16 vCPUs (AMD EPYC, Intel Xeon).", "search for the precursor's poses on the layer with the learned potential PET-MAD and D3(BJ), 2 runs (183 to 194 atoms): 1,040 to 1,137 s each on 16 vCPUs (AMD EPYC).", "search for the precursor's reaction in the layer with the learned potential PET-MAD and D3(BJ), 4 runs (183 to 194 atoms): 5,184 to 5,622 s each on 16 vCPUs (AMD EPYC).", "r²SCAN+rVV10 relaxation of a molecule in the DFT code, with the learned potential PET-MAD choosing the steps, 2 runs (33 atoms): 48 to 336 s each on 16 vCPUs (AMD EPYC).", "r²SCAN+rVV10 single point of a molecule in the DFT code, with a search for lower electronic states, 2 runs (33 atoms): 36 to 70 s each on 16 vCPUs (AMD EPYC).", "r²SCAN+rVV10 relaxation, with the learned potential PET-MAD choosing the steps, 25 runs (150 to 194 atoms): 45 to 663 s each on 16 vCPUs (AMD EPYC, Intel Xeon).", "anneals by molecular dynamics, and relaxations with a learned potential, and not DFT, 6 runs (183 to 194 atoms): 44 to 107 s each on one shared H100.", "r²SCAN+rVV10 single point, with a search for lower electronic states, 22 runs (150 to 194 atoms): 349 to 1,485 s each on 16 vCPUs (AMD EPYC, Intel Xeon).", "r²SCAN+rVV10 search for a saddle in the DFT code, with the learned potential PET-MAD choosing the steps, 7 runs (183 to 194 atoms): 165 to 417 s each on 16 vCPUs (AMD EPYC).", "r²SCAN+rVV10 relaxation of a molecule in the DFT code, with the learned potential PET-MAD choosing the steps (17 atoms): 26 s on 8 vCPUs (AMD EPYC).", "r²SCAN+rVV10 single point of a molecule in the DFT code, with a search for lower electronic states, 2 runs (17 atoms): 52 to 74 s each on 8 vCPUs (AMD EPYC).", "rev-vdW-DF2 single point, with a search for lower electronic states, 4 runs (150 to 194 atoms): 60 to 135 s each on 16 vCPUs (AMD EPYC, Intel Xeon).", "optB88-vdW single point, with a search for lower electronic states, 4 runs (150 to 194 atoms): 77 to 118 s each on 16 vCPUs (AMD EPYC).", "HSE06-D3(BJ) single point, with a search for lower electronic states, 3 runs (150 to 161 atoms): 21 to 26 s each on one H200.", "rev-vdW-DF2 single point of a molecule in the DFT code, with a search for lower electronic states (33 atoms): 32 s on 16 vCPUs (AMD EPYC).", "optB88-vdW single point of a molecule in the DFT code, with a search for lower electronic states (33 atoms): 22 s on 16 vCPUs (AMD EPYC).", "HSE06-D3(BJ) single point of a molecule in the DFT code, with a search for lower electronic states (33 atoms): 10 s on one H200.", "rev-vdW-DF2 single point of a molecule in the DFT code, with a search for lower electronic states (17 atoms): 24 s on 8 vCPUs (AMD EPYC).", "optB88-vdW single point of a molecule in the DFT code, with a search for lower electronic states (17 atoms): 18 s on 8 vCPUs (AMD EPYC).", "HSE06-D3(BJ) single point of a molecule in the DFT code, with a search for lower electronic states (17 atoms): 34 s on 8 vCPUs (AMD EPYC).", "rev-vdW-DF2 single points on 7 structures in the DFT code, with a search for lower electronic states, 2 runs (183 to 194 atoms): 852 to 1,028 s each on 16 vCPUs (AMD EPYC).", "optB88-vdW single points on 7 structures in the DFT code, with a search for lower electronic states, 2 runs (183 to 194 atoms): 822 to 948 s each on 16 vCPUs (AMD EPYC).", "HSE06-D3(BJ) single points on 7 structures in the DFT code, with a search for lower electronic states, 2 runs (183 to 194 atoms): 196 to 218 s each on one H200.", "r²SCAN+rVV10 single points on 7 structures in the DFT code, with a search for lower electronic states, 2 runs (183 to 194 atoms): 7,980 to 8,388 s each on 16 vCPUs (AMD EPYC).", "r²SCAN+rVV10 force constants by finite differences in the DFT code, 5 runs (33 to 183 atoms): 542 to 2,055 s each on 16 vCPUs (AMD EPYC).", "HSE06-D3(BJ) single point, with a search for lower electronic states (194 atoms): 1,061 s on 16 vCPUs (Intel Xeon)."]}